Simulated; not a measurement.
{"formula": "TlBr", "space_group": "Pm-3m", "property": "the electronic and static permittivities, Born charges and optical vibrations at Γ", "method": {"name": "the dielectric response, starting from the crystal as relaxed in RPBE", "program": "our DFT code", "run_in": "RPBE", "as_run": ["Our DFT code calculated the response to a field and the vibrations at Γ by perturbation theory in RPBE, for the relaxed crystal."], "by_quantity": ["birefringence: RPBE, of the electrons alone, at long wavelengths; in size", "refractive index: RPBE, of the electrons alone, at long wavelengths"], "in_general": "Perturbation theory gives the electronic permittivity and, except in most magnets, the Born charges. Where it can't take the ground state's functional, another stands in. Harmonic vibrations give the ions' part. Against measurements, r²SCAN's electronic permittivity was typically 5% off (HSE06's 2%), at worst 31% high or 66% low, and the top frequency 3%. Across 120 crystals, r²SCAN's static permittivity was typically 4% off below 20, and 21% above. Our DFT code gives the electrons' response and force constants. A repeat uses VASP. Our own scripts take slopes where runs give only forces or Berry phases, impose symmetry and sum rules, find the modes, and apply Gonze and Lee's formulas."}, "notes": ["Our DFT code calculated the response to a field and the vibrations at Γ by perturbation theory in RPBE, for the relaxed crystal."], "caution": "Some of these results are doubtful; see the notes after them.", "values": {"electronic_permittivity": 4.93, "static_permittivity": null, "refractive_index": 2.22, "birefringence": 0, "lowest_optical_vibration_at_Γ_in_cm⁻¹": -30, "highest_vibration_at_Γ_without_the_longitudinal_shift_in_cm⁻¹": -30, "highest_vibration_at_Γ_with_the_longitudinal_shift_in_cm⁻¹": 90}, "structure": {"cell": {"a": 4.203}, "sites": [["Tl", "1a", 0, 0, 0], ["Br", "1b", 0.5, 0.5, 0.5]], "relaxed_in": "RPBE", "starting_structure": "a measured one from the Crystallography Open Database"}, "notes_on_the_results": {"notes": ["Electronic permittivity ε∞, with the ions held: 4.93. Well below the gap and above the vibrations, the mean gives a refractive index of 2.220.", "Born charges in e, as means over directions: Tl +1.96, Br −1.96.", "The static permittivity is too unsure to count as a result. A vibration at Γ is imaginary, at 30i cm⁻¹, so in RPBE the crystal would distort, unless zero-point motion or heat holds it. The ions' response holds only at a minimum. Moving the atoms along the vibration at 30i cm⁻¹ would lower the space group to P4mm, R3m or Amm2, or further, depending on how its components are combined. From the electrons and the real vibrations alone, the static permittivity would be 4.93.", "Optical vibrations at Γ, without the longitudinal shift, in cm⁻¹: 30i* (×3). Those marked * are infrared-active. With the field that a long polar wave brings, the highest frequency in any direction is 90 cm⁻¹."], "on_the_method": {"caveats": ["The static permittivity is too unsure to count as a result. A vibration at Γ is imaginary, at 30i cm⁻¹, so in RPBE the crystal would distort, unless zero-point motion or heat holds it."]}}, "run_times": {"this_calculation": ["Our DFT code, RPBE DFPT Γ-point phonons, permittivity and Born charges with their ground state (2 atoms, 256 k-points, 256-point k-mesh for the field's response in a reduced basis): 16 s on 4 vCPUs (Intel Xeon)."]}}